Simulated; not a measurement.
{"formula": "LiCu3TiS4", "space_group": "P-43m", "property": "relaxed structure and ground state", "method": {"name": "r²SCAN+D3", "program": "dft", "in_general": "The crystal is relaxed with density functional theory in a plane-wave PAW code, using r²SCAN+D3, with spin. That is r²SCAN, a meta-GGA functional, with the D3(BJ) correction for dispersion forces. DFT starts from a learned potential's guess (PET-MAD or PET-OMat) where that lies near the starting structure, and from the starting structure too where the guess goes far. A few collinear magnetic orders are tried wherever a moment survives, and the relaxation keeps the starting symmetry unless such an order lowers it. All this is at 0 K, for perfectly ordered crystals, without zero-point energy, spin–orbit coupling or a Hubbard U. D3 adds an attraction between pairs of atoms, whose strength goes by their elements and their numbers of neighbours. It is used with Becke–Johnson damping and without its three-body term. D4 has one, but its pair terms differ too, since they depend on charges and have other fitted numbers. In the binding between layers, chains or molecules, that difference outweighed the triples in about half of 38 crystals that we compared. For some elements the pairs' strength can change abruptly with the number of neighbours, which put steps of up to 75 meV per atom in the energies of their measured crystals as we scaled the cells. Such steps turned up with Cr, Mn, Fe, Co, Ni, Ge, Mo, Tc, Ru, Pd, In, Sn, W, Re, Tl and Pb, though seldom with some of them."}, "values": {"volume_Å3_per_atom": 17.76, "density_g_per_cm3": 3.88, "formation_energy_eV_per_atom": -0.95, "band_gap_eV": 1.73, "least_direct_gap_eV": 2.13, "magnetic_order": "none"}, "structure": {"cell": {"a": 5.427}, "sites": [["Li", "1a", 0, 0, 0], ["Cu", "3c", 0, 0.5, 0.5], ["Ti", "1b", 0.5, 0.5, 0.5], ["S", "4e", 0.2586, 0.2586, 0.2586]], "relaxed_in": "r²SCAN+D3", "starting_structure": "a calculated one, made by putting other elements into a structure from the Materials Project or the Crystallography Open Database and relaxing it with the learned potential PET-OMat", "before_relaxation": {"space_group": "P-43m", "cell": {"a": 5.496}, "sites": [["Li", "1a", 0, 0, 0], ["Cu", "3c", 0, 0.5, 0.5], ["Ti", "1b", 0.5, 0.5, 0.5], ["S", "4e", 0.2599, 0.2599, 0.2599]]}}, "notes_on_the_results": {"notes": ["Relaxed LiCu₃TiS₄: space group P-43m, 9 atoms in the primitive cell, 17.76 Å³ per atom, 3.88 g/cm³", "Neighbours: Li has 4 S at 2.43 Å [LiS₄ tetrahedron]. Cu has 4 S at 2.32 Å and 2 Ti at 2.71 Å [CuS₄ tetrahedron]. Ti has 4 S at 2.27 Å and 6 Cu at 2.71 Å [TiS₄ tetrahedron]. S has 1 Ti at 2.27 Å, 3 Cu at 2.32 Å and 1 Li at 2.43 Å. The shortest Li–Cu distance is 3.84 Å and Cu–Cu 3.84 Å.", "Formation energy: −0.950 eV per atom, from bcc Li (space group Im-3m), fcc Cu (space group Fm-3m), ω-Ti (space group P6/mmm; r²SCAN+D3 puts this form 22 meV per atom lower than hcp Ti) and orthorhombic S₈ (space group Fddd).", "Magnetism: no moments survive from a start with parallel spins.", "Band gap (r²SCAN+D3): 1.73 eV, indirect, from R to X. The least direct gap is 2.13 eV, at a point near k = (0.17, 0.1, 0). Here k is in the reciprocal axes of the conventional cell."]}, "run_times": {"this_calculation": ["The learned potential PET-MAD, first guess at the structure, which DFT may not use (9 atoms): 12 s on 4 vCPUs (AMD EPYC).", "r²SCAN+D3 single point, 2 runs (9 atoms): 12 s (256 k-points) and 18 s (54 k-points, spin-polarised) on 4 vCPUs (Intel Xeon).", "r²SCAN+D3 relaxation (9 atoms, 54 k-points, 5 steps): 10 s on 4 vCPUs (Intel Xeon).", "r²SCAN+D3 single point with band energies, 3 runs (9 atoms, 54 k-points): from 9 s (bands at 28 k-points) to 14 s (bands at 42 k-points) on 4 vCPUs (Intel Xeon), summing to 37 s.", "s-dftd3, D3 dispersion energies at several volumes (9 atoms): 1 s on 4 vCPUs (Intel Xeon).", "Together these used 6.0 vCPU-minutes."]}}